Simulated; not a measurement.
{"formula": "MgCr2Ir3", "space_group": "P4/mmm", "property": "optical response and colour of a metal", "method": {"name": "r²SCAN", "program": "dft", "known_error": "In our tests on 21 metals, its reflectance near 633 nm missed the measured one by 4 percentage points in the median, but by 19 to 28 in copper, TiN and AuAl₂, and in an earlier test by 38 in VN."}, "notes": ["The spectrum is that of independent particles, without local fields or spin–orbit coupling. The free electrons' damping isn't calculated, but taken as 0.1 eV. The transitions between bands are smeared by 0.1 eV, and their lifetimes, which would smooth peaks and dips, are left out.", "A reflectance is a flat surface's at normal incidence, and the colour is that of its mirror reflection in daylight. They and ε are means over polarisations. The film is free-standing and has that mean ε, and the sunlight is AM1.5G. The sphere is far smaller than the wavelength, and a value for a range is a mean over photon energy. The dip is the lowest clear local minimum from 390 to 750 nm, and its place is only rough.", "These are the figures of the magnetic order that is given, and can change much with that order. The plasma energy and colour can be far off if the moments are false.", "The lowest plasmon is taken as the first energy at which ε₁ rises through zero with an ε₂ under 2, or under 5 if that zero is sharp.", "The remaining notes are on the crystal's structure and ground state.", "r²SCAN puts the magnetic metals Cr, Fe and Co too low in energy beside many of their compounds, so one that has been made can seem unstable, most of all where that element is among its competing phases.", "r²SCAN can give a metal moments that are too large, or that the real one lacks, and can choose the wrong order."], "values": {"unscreened_plasma_energy_of_free_electrons_eV": 4.4, "least_unscreened_plasma_energy_over_polarisations_eV": 2.51, "polarisation_of_plasmon_and_onset": "across c", "lowest_plasmon_eV": null, "interband_onset_eV": null, "reflectance_percent": {"450 nm": 58, "550 nm": 61, "633 nm": 66, "650 nm": 67}, "permittivity_at_633_nm": {"ε1": -9.9, "ε2": 26}, "dip_in_reflectance": {"wavelength_nm": 460, "reflectance_percent": 58}, "interband_ε2": {"0.5 eV": 95, "0.75 eV": 66, "1 eV": 62, "1.25 eV": 55, "1.5 eV": 43, "2 eV": 25, "3 eV": 23, "5 eV": 7.6}, "plasmonic_quality_−ε1/ε2_at_633_nm": 0.38, "colour_CIELAB": {"L*": 82, "a*": 2, "b*": 3, "C*": 4}, "sunlight_absorbed_by_an_opaque_piece_percent": 33, "daylight_through_a_10_nm_film_percent": 17, "width_of_hyperbolic_range_eV": 0.0, "absorption_of_a_small_sphere_in_water_um2_per_um3": {"400 to 700 nm": 11, "700 to 1350 nm": 3.1}, "mean_interband_ε2_from_800_to_2500_nm": 61}, "structure": {"cell": {"a": 2.784, "c": 10.894}, "sites": [["Mg", "1a", 0, 0, 0], ["Cr", "2g", 0, 0, 0.334], ["Ir", "1d", 0.5, 0.5, 0.5], ["Ir", "2h", 0.5, 0.5, 0.1793]], "relaxed_in": "r²SCAN", "starting_structure": "a calculated one from the Alexandria database"}, "ground_state": {"method": "r²SCAN", "program": "dft", "energy_above_hull_meV_per_atom": 33, "magnetic_order": "antiferromagnetic"}, "notes_on_the_results": {"notes": ["The free electrons' plasma energy is 4.40 eV (5.1 across c and 2.5 along c). The plasmon is given for light polarised across c, where the crystal conducts best. That polarisation's ε₁ first rises through zero at 2.86 eV, but with an ε₂ of 23 that is too damped to count as a plasmon. That polarisation has no plasmon up to 24 eV.", "For light polarised across c, the ε₂ of the transitions between bands is already over 1 at 0.3 eV, the lowest energy that is looked at, so no onset is given.", "At 633 nm, by axis, ε is −5.9 + 27i across c and −18 + 26i along c. Depending on the polarisation, it reflects 62% across c and 72% along c, a contrast of 10 points.", "The absorption of a small sphere of it in water has no strong, clear peak between 0.5 and 5 eV, but rises to 69 μm² per μm³ by 5 eV. The sphere's plasmon needs ε₁ near −3.5 and a small ε₂.", "From 0.3 eV, the lowest energy that is looked at, to 1.22 eV, ε₁ is negative for one polarisation and positive for another, and that is the widest of several such stretches. But to count as hyperbolic it has to be larger in size than ε₂ in both, and no such range is 0.05 eV wide. Within that stretch it comes nearest at 0.52 eV, where ε is −82 + 97i across c and 28 + 123i along c."]}, "run_times": {"this_property": ["r²SCAN single point with independent-particle optics (12 atoms, 576 k-points, 195 bands, k·p interpolation between the k-points, spin-polarised): 2.0 min on 16 vCPUs (AMD EPYC)."]}}